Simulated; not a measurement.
{"formula": "Bi7Ta3O18", "space_group": "C2/m", "property": "Seebeck coefficient against doping and temperature", "of": {"carriers": "electrons"}, "method": {"name": "Boltzmann equation at a constant relaxation time, on HSE06's bands without spin–orbit coupling", "program": "The DFT code and BoltzTraP2 26.3.1", "known_error": "In our only tests with gaps over 1 eV in r²SCAN, on three oxides and TiCoSb, whose gaps reach 2.2 eV, it fell short of all 14 measured coefficients, typically by a third. Those tests were with spin–orbit coupling. Our tests had bands that were fitted to HSE06's levels at fewer k-points. Our checks add no k-points between the lines that a note describes, so a value can occasionally be off by several times what they show, above all where many bands cross near an edge, as in a supercell."}, "notes": ["Each mass is that of one parabolic band with as many electrons and the same conductivity or Seebeck coefficient.", "The values without an axis are for grains of all orientations side by side. In so low a symmetry the axes are the conductivity's principal ones, which are found anew at each doping and temperature.", "While one sign of carrier conducts, the coefficient depends on how the relaxation time changes with energy, and not on its length. The second set of values has scattering in proportion to the density of states, which in doped crystals missed measurements by more, nearly always falling short, and sometimes had the wrong sign.", "Doping only moves the Fermi level in the static crystal's bands, which is crude at 10²¹ per cm³. Phonon drag and polarons are left out, and whether the crystal can be so doped or so heated isn't calculated.", "The remaining notes are on the crystal's structure and ground state.", "With spin–orbit coupling a gap in r²SCAN is usually too narrow, so it needn't be nearer the real one than the gap without."], "caution": "Some of these results are doubtful; see the notes after them.", "values": {"net_doping_per_cm3": [1e+18, 1e+19, 1e+20, 1e+21], "seebeck_coefficient_microvolt_per_K": {"300 K": [-512, -316, -143, -49], "600 K": [-626, -429, -240, -87], "900 K": [-686, -488, -294, -117]}, "seebeck_coefficient_with_scattering_by_density_of_states_microvolt_per_K": {"300 K": [-460, -263, -78, -25], "600 K": [-550, -353, -161, -29], "900 K": [-611, -413, -218, -53]}, "seebeck_coefficient_by_axis_microvolt_per_K": {"best conducting": {"300 K": [-501, -304, -121, -51], "600 K": [-600, -402, -284, -88], "900 K": [-711, -513, -315, -116]}, "second": {"300 K": [-497, -300, -204, -42], "600 K": [-675, -477, -213, -79], "900 K": [-665, -467, -274, -112]}, "third": {"300 K": [-553, -360, -113, null], "600 K": [-595, -398, -209, null], "900 K": [-670, -472, null, null]}}, "conductivity_over_relaxation_time_1e18_per_ohm_m_s": {"300 K": [0.029, 0.28, 2.4, 13], "600 K": [0.019, 0.19, 1.7, 12], "900 K": [0.014, 0.14, 1.3, 9.9]}, "conductivity_over_relaxation_time_by_axis_1e18_per_ohm_m_s": {"best conducting": {"300 K": [0.039, 0.39, 3.2, 24], "600 K": [0.022, 0.22, 2.1, 19], "900 K": [0.018, 0.18, 1.8, 15]}, "second": {"300 K": [0.025, 0.25, 2.1, 11], "600 K": [0.021, 0.21, 1.9, 10], "900 K": [0.015, 0.14, 1.4, 8.9]}, "third": {"300 K": [0.021, 0.21, 2.0, null], "600 K": [0.014, 0.14, 1.2, null], "900 K": [0.009, 0.089, null, null]}}, "fermi_level_above_the_conduction_band_bottom_eV": {"300 K": [-0.09, -0.03, 0.05, 0.18], "600 K": [-0.25, -0.14, -0.01, 0.17], "900 K": [-0.45, -0.27, -0.08, 0.14]}, "conductivity_mass_in_electron_masses": {"300 K": [0.99, 1.0, 1.2, 2.1], "600 K": [1.5, 1.5, 1.6, 2.4], "900 K": [2.0, 2.0, 2.1, 2.9]}, "seebeck_mass_in_electron_masses": {"300 K": [1.2, 1.2, 1.2, 1.6], "600 K": [1.4, 1.4, 1.5, 1.5], "900 K": [1.5, 1.5, 1.5, 1.5]}, "highest_power_factor_over_relaxation_time_1e10_W_per_m_K2_s": {"300 K": 5.2, "600 K": 12, "900 K": 16}, "doping_at_that_power_factor_per_cm3": {"300 K": 4e+20, "600 K": 3e+20, "900 K": 4e+20}, "seebeck_coefficient_at_that_power_factor_microvolt_per_K": {"300 K": -87, "600 K": -157, "900 K": -176}, "with_a_coefficient_of_at_least_100_microvolt_per_K": {"highest_power_factor_over_relaxation_time_1e10_W_per_m_K2_s": {"300 K": 5.1}, "doping_at_that_power_factor_per_cm3": {"300 K": 3e+20}, "seebeck_coefficient_at_that_power_factor_microvolt_per_K": {"300 K": -100}}, "gap_of_these_bands_eV": 3.54}, "structure": {"cell": {"a": 32.29, "b": 7.612, "c": 6.66, "beta": 93.68}, "sites": [["Bi", "4i", 0.0514, 0, 0.1481], ["Bi", "4i", 0.1467, 0, 0.8189], ["Bi", "4i", 0.2482, 0, 0.5236], ["Bi", "4i", 0.3387, 0, 0.1873], ["Bi", "4i", 0.4441, 0, 0.9041], ["Bi", "8j", 0.1454, 0.2476, 0.3386], ["Ta", "4e", 0.25, 0.25, 0], ["Ta", "8j", 0.0563, 0.2498, 0.6154], ["O", "4h", 0, 0.2228, 0.5], ["O", "4i", 0.0686, 0, 0.5549], ["O", "4i", 0.1159, 0, 0.1639], ["O", "4i", 0.1689, 0, 0.5078], ["O", "4i", 0.2652, 0, 0.9594], ["O", "4i", 0.3169, 0, 0.5115], ["O", "4i", 0.3811, 0, 0.9289], ["O", "4i", 0.4516, 0, 0.3316], ["O", "8j", 0.0515, 0.1981, 0.8923], ["O", "8j", 0.0719, 0.2887, 0.3142], ["O", "8j", 0.1191, 0.2904, 0.642], ["O", "8j", 0.1902, 0.2038, 0.921], ["O", "8j", 0.2396, 0.2012, 0.2851]], "relaxed_in": "r²SCAN", "starting_structure": "a calculated one from the Materials Project"}, "ground_state": {"method": "r²SCAN", "program": "dft", "energy_above_hull_meV_per_atom": 4, "magnetic_order": "none"}, "notes_on_the_results": {"notes": ["HSE06's levels were calculated at every k-point. A rough fit to them, from r²SCAN's bands, served only to choose the first of those k-points.", "The bands have a gap of 3.54 eV, against a gap of 2.86 eV in r²SCAN.", "These bands leave out spin–orbit coupling, which in so large a cell could need more than the 108 GiB of memory that we gave a run. It would change the coefficient wherever it splits or moves a band's edge. In the DFT code's r²SCAN, the bands have a gap of 2.55 eV with it, and a gap of 2.86 eV without.", "The sums count the calculated bands' states within 1.2 eV of the band edges, with BoltzTraP2's limit on the Fermi function's argument (fd._FD_XMAX) set to 60. For the second set, our script finds the mean squared velocity at each energy in bins of 0.005 meV, on up to eight randomly shifted k-meshes.", "BoltzTraP2 interpolated the bands from 399 k-points that symmetry leaves distinct, and misses further points near the edges by about 2 meV. The crystal's lattice planes lie up to 16.1 Å apart, so each k-point near a band edge was put on a line of 16 across the zone, at right angles to those planes. As a check, the sums were repeated with lines of half as many, and with a Fourier series that is smoother from one line to the next, each time with other random shifts. That changes the given tables of Seebeck coefficients and conductivities by 5% or less, with a coefficient's size taken as at least 86 μV/K and at most 500. Any that it changes by over 5%, or doesn't give, is null, as is an axis's coefficient wherever its conductivity is. So is any mass or power factor that rests on one, or itself changes by over 10%, or whose best doping isn't settled.", "The highest power factor is sought among the dopings of 10¹⁷ to 10²¹ per cm³ that give the coefficient the carriers' own sign, and leave the Fermi level within 0.5 eV of the gap. At 300 K its coefficient is under 100 μV/K in size, so the carriers' own conduction of heat would leave a poor thermoelectric.", "The remaining notes are on the crystal's structure and ground state.", "The ground state's band edges weren't searched for again with spin–orbit coupling, so its gap with that may be too wide.", "Without spin–orbit coupling, a wide gap in r²SCAN of an oxide of Bi is typically within about 10% of the measured edge of absorption."]}, "run_times": {"this_property": ["r²SCAN single point with band energies, 7 runs (56 atoms, 12 k-points): from 16 s (bands at 4 k-points) to 48 s (bands at 45 k-points) on 16 vCPUs (AMD EPYC), summing to 3.5 min.", "Gaussian-process model of a hybrid's correction to the bands, 4 runs: 1 to 3 s each on 4 vCPUs (AMD EPYC), summing to 8 s.", "HSE06 single point with band energies, 7 runs (56 atoms, 9 k-points, bands at 6 k-points, light settings): 38 to 52 s each on 32 vCPUs (AMD EPYC), summing to 5.2 min.", "HSE06 single point with band energies, 26 runs (56 atoms, 9 k-points, light settings): from 95 s (bands at 16 k-points) to 6.6 min (bands at 15 k-points) on 32 vCPUs (Intel Xeon), summing to 97 min.", "BoltzTraP2, band interpolation and Boltzmann transport, 3 runs (56 atoms, 26 bands): from 23 s (205 irreducible k-points) to 36 s (399 irreducible k-points) on 4 vCPUs (Intel Xeon), summing to 85 s.", "Together these used 56 vCPU-hours."]}}